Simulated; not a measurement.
{"formula": "Mg2(SeO3)F2", "space_group": "Pnma", "property": "point defect", "of": {"defect": "C on O's site", "site": ["O", "4c", 0.163, 0.25, 0.1027]}, "method": {"name": "r²SCAN supercell at one k-point, searched from several starting structures in PBEsol, corrected for its size, and set against HSE06's band edges", "program": "VASP 6.6.1, with our DFT code for the band edges and the permittivity, and pydefect 0.10.1 for the correction", "known_error": "Twenty-four acceptors' levels were 0.26 eV from measured ones on average, and mostly too deep; formation energies were 0.5 eV off for Schottky and Frenkel pairs, nearly all in halides, and a like calculation of neutral oxygen vacancies was 0.8 eV off."}, "notes": ["The remaining notes are on the crystal's structure and ground state.", "The gap in r²SCAN is typically 20 to 30% too narrow, by our tests."], "caution": "Some of these results are doubtful; see the notes after them.", "structure": {"cell": {"a": 7.156, "b": 10.107, "c": 5.193}, "sites": [["Mg", "8d", 0.0938, 0.0629, 0.2469], ["Se", "4c", 0.3193, 0.25, 0.8477], ["O", "4c", 0.163, 0.25, 0.1027], ["O", "8d", 0.0407, 0.621, 0.4273], ["F", "8d", 0.159, 0.5417, 0.9251]], "relaxed_in": "r²SCAN", "starting_structure": "a guess, made by putting other elements into another crystal's structure, and relaxing or resizing it with learned potentials"}, "values": {"stable_charges": null, "transition_levels": null, "formation_energy_with_fermi_level_at_valence_band_top_eV": null, "formation_energy_with_fermi_level_in_mid_gap_eV": null}, "ground_state": {"method": "r²SCAN", "program": "our DFT code", "energy_above_hull_meV_per_atom": 0, "magnetic_order": "none"}, "notes_on_the_results": {"notes": ["Charges from +4 to −2 were calculated, in a supercell of 128 atoms whose images lie 12.4 Å apart. There, at one mean-value k-point, away from Γ, VASP relaxed 28 defect structures with PBEsol, and then, with r²SCAN, the best at each charge that the defect held. A relaxation stops, often at its first step in the second functional, once it is predicted to gain under 4 meV more in the first or 8 meV in the second, and that gain is counted. One that runs out of steps may have up to 50 meV left. The size correction (after Kumagai and Oba) uses a static permittivity of 5.6 to 7.3 by axis. Of two sites it is on the one that is lowest at a charge of −2, by 1.17 eV in PBEsol. Its other charges were started only there, and on another site its levels may differ.", "The band edges are HSE06's, by our DFT code, 6.8 eV apart. Aligned by the mean electrostatic potential, HSE06's valence-band top lies 0.65 eV below r²SCAN's, and its conduction-band bottom 0.42 eV above r²SCAN's, whose gap is 5.74 eV with the supercell's settings. Unless it is said below, a deep level stays put while those edges move, so its depth changes by that edge's shift.", "The defect's levels aren't settled, since at a charge of +4 and −1 a run didn't finish or didn't settle.", "The study goes on without counting those runs of the defect, so none of the numbers below is settled. As the Fermi level rises through the gap, the defect's charge goes from +4 to +3, then +2, then +1, then 0, then −2. (+4/+3) lies 0.79 eV above the valence-band top and 6.02 eV below the conduction-band bottom. (+3/+2) lies 1.81 eV above the valence-band top and 5.00 eV below the conduction-band bottom. (+2/+1) lies 2.06 eV above the valence-band top and 4.75 eV below the conduction-band bottom. (+1/0) lies 2.38 eV above the valence-band top and 4.43 eV below the conduction-band bottom. (0/−2) lies 4.30 eV above the valence-band top and 2.50 eV below the conduction-band bottom. It takes more than one electron at once, but there the charge −1 lies 0.05 eV higher, so near that a negative U isn't shown.", "At a charge of −2, it has 2 Se at 1.84 to 1.90 Å and 2 Mg at 2.25 Å, where O had 1 Se at 1.73 Å and 2 Mg at 2.09 Å, and lies 0.5 Å off the site, and one Se atom has moved 1.0 Å towards the defect's site. At a charge of 0, it has 1 O at 1.28 Å, 1 Se at 1.78 Å and 1 Mg at 2.20 Å, where O had 1 Se at 1.73 Å and 2 Mg at 2.09 Å (of which 1 Mg is now 3.80 Å away), and lies 1.5 Å off the site, and one Se atom has moved 0.9 Å off its site. At a charge of +1, with one unpaired electron and 79% of the atoms' spin on one C, one O and one Se, it has 1 O at 1.21 Å and 1 Se at 1.81 Å, where O had 1 Se at 1.73 Å and 2 Mg at 2.09 Å (of which 2 Mg are now 2.49 to 3.93 Å away), and lies 1.7 Å off the site, and one Se atom has moved 0.9 Å off its site. At a charge of +2, it has 2 O at 1.25 Å, where O had 1 Se at 1.73 Å and 2 Mg at 2.09 Å (of which 2 Mg are now 3.78 Å away and 1 Se is now 2.07 Å away), and lies 2.4 Å off the site, and one Se atom has moved 1.1 Å off its site. At a charge of +3, with one unpaired electron and 61% of the atoms' spin on one Se, it has 2 O at 1.25 Å, where O had 1 Se at 1.73 Å and 2 Mg at 2.09 Å (of which 2 Mg are now 3.75 to 3.79 Å away and 1 Se is now 2.08 Å away), and lies 2.4 Å off the site, and one Se atom has moved 1.0 Å off its site.", "Formation energy, not settled: 6.84 eV with the Fermi level in mid-gap (−0.19 eV at the valence-band top and 1.83 eV at the conduction-band bottom), under the conditions of growth that favour the defect most, with chemical potentials, counted from the elements at 0 K, of −1.89 eV for C and −1.61 eV for O, in equilibrium with elemental Se, solid MgF₂ from the Materials Project, solid MgO from the Materials Project and solid MgCO₃ from the Materials Project. Where the energy is below zero, the defect would form until it had moved the Fermi level.", "At a charge of −2 the defect can capture a hole from the valence-band top, which frees 4.26 eV. Its luminescence isn't settled, since its levels aren't, so these numbers are only for information. The atoms then move, by 10.6 amu^½ Å in mass-weighted distance, and give 2.08 eV to phonons, so the emission peaks at 2.18 eV. Of that relaxation, 0.21 eV is the correction for the cell's size, mostly for the ions' polarisation beyond it. The motion and its forces are only those within the cell. By the forces that set off that motion, the phonons' mean energy is 27 meV, and so the Huang–Rhys factor is 77. That makes the band 0.56 eV wide at half its height in the cold, and 0.81 eV at 300 K. The two states' parabolas cross 0.57 eV up, which is the classical barrier to capture without light. Any error in HSE06's gap passes into these energies. This capture is at the level (−1/−2), 4.26 eV above the valence-band top and 2.55 eV below the conduction-band bottom. That isn't among the levels above, since the state at a charge of −1 misses being stable by 0.05 eV where it comes nearest. In that state, with one unpaired electron and 69% of the atoms' spin on one C, it has 1 Se at 1.76 Å and 2 Mg at 2.14 Å, where O had 1 Se at 1.73 Å and 2 Mg at 2.09 Å.", "At a charge of +4 and −1 at least one starting structure didn't settle, or rearranged the whole cell, and is left out.", "No charge more positive than +4 was calculated, though it may reach one, so a level may be missing, and the formation energy too high. At a charge of +2 and +3 it has moved so far that it is really an interstitial beside a vacancy. Only the nearest neighbours are listed, so longer bonds may be left out."]}, "run_times": {"this_property": ["Our DFT code, r²SCAN single point (32 atoms, 36 k-points): 8 s on 4 vCPUs (AMD EPYC).", "Our DFT code, HSE06 single point with band energies (32 atoms, 18 k-points, bands at 4 k-points): 2.4 min on 16 vCPUs (Intel Xeon).", "Our DFT code, r²SCAN single point with band energies (32 atoms, 64 k-points, bands at 4 k-points): 14 s on 16 vCPUs (Intel Xeon).", "Our DFT code, r²SCAN DFPT Γ-point phonons, permittivity and Born charges with their ground state (32 atoms, 36 k-points, further k-points of its own for the field's response): 78 s on 16 vCPUs (AMD EPYC).", "pydefect, finite-size charge corrections, 27 runs: 2 to 5 s each on 4 vCPUs, summing to 70 s.", "Its runs, timed or not, include those on the perfect crystal, and any on an element, but not those behind its hull of competing phases."]}}